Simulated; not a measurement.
{"formula": "Sr2MgBiSb", "space_group": "Cmc2_1", "property": "refractive index and optical absorption", "method": {"name": "r²SCAN+rVV10 by independent particles, moved to HSE06's gap, without excitons, local fields, phonons or spin–orbit coupling", "program": "dft", "known_error": "In our tests on 54 crystals with direct gaps over 1.2 eV, it missed the refractive index measured below the gap by 3% on average, while Abbe numbers were about a quarter too high, and absorption near the edge was often only half the measured."}, "notes": ["If p, d or f levels of Bi and Sb form a band edge, spin–orbit coupling mixes them, which can shrink the spread between polarisations.", "The onsets share the error of HSE06's gap. In our tests on 56 compounds of Tl, Pb or Bi, HSE06 without spin–orbit coupling missed the measured gap by 0.5 eV on average, and was usually too wide.", "The remaining notes are on the crystal's structure and ground state.", "Without spin–orbit coupling, the gap in r²SCAN+rVV10 of a compound of Pb, Bi or Po can be far wider than the real one, as it is in PbTe and Bi₂Te₃.", "With spin–orbit coupling a gap in r²SCAN+rVV10 is usually too narrow, so it needn't be nearer the real one than the gap without."], "caution": "Some of these results are doubtful; see the notes after them.", "structure": {"cell": {"a": 4.822, "b": 18.128, "c": 7.845}, "sites": [["Sr", "4a", 0, 0.0262, 0], ["Sr", "4a", 0, 0.1993, 0.3149], ["Mg", "4a", 0, 0.4051, 0.1557], ["Bi", "4a", 0, 0.173, 0.7501], ["Sb", "4a", 0, 0.4371, 0.7875]], "relaxed_in": "r²SCAN+rVV10", "starting_structure": "a calculated one from the Open Quantum Materials Database"}, "values": {"refractive_index_at_long_wavelengths": 3.09, "electronic_permittivity": 9.53, "refractive_index_at_589_nm": 4.01, "refractive_index_at_589_nm_by_polarisation": {"along a": 4.29, "along b": 3.95, "along c": 3.8}, "birefringence_at_long_wavelengths": 0.063, "birefringence_at_589_nm": 0.491, "abbe_number": null, "onset_of_direct_absorption_at_1_per_μm_eV": 1.4, "onset_above_band_gap_eV": 0.22, "onset_of_direct_absorption_at_10_per_μm_eV": 2.15, "direct_absorption_at_589_nm_per_μm": 8.2, "efficiency_of_an_ideal_solar_cell_0.5_μm_thick_by_direct_absorption_percent": 25.4}, "ground_state": {"method": "r²SCAN+rVV10", "program": "dft", "energy_above_hull_meV_per_atom": 0, "magnetic_order": "none"}, "notes_on_the_results": {"notes": ["Every transition is moved up by 0.08 eV, which makes the least direct gap 1.36 eV, as in HSE06. The band gap in HSE06 is 1.18 eV, and without phonons nothing is absorbed between the two.", "The transition across r²SCAN+rVV10's least direct gap, at Γ, is allowed: its Kane energy 2|p|²/m is 3.19 eV, as a mean over polarisations (0.00 along a, 0.00 along b and 9.6 along c). Another strong transition lies only 0.08 eV higher, and isn't counted.", "Some polarisation reaches 1 per μm at 1.37 eV, and at 1.58 eV all of them do, a spread of 0.21 eV. By axis, it is first reached at 1.58 eV along a, 1.44 eV along b and 1.37 eV along c.", "Up to 8 eV, the mean ε₂, smoothed, has a peak of 17 at 3.3 eV.", "Light of 589 nm lies above the direct gap, so the index there is the real part of a complex one, which we haven't tested and which can change fast with the wavelength. The mean index rises by 0.4468 from 656 to 486 nm, for an Abbe number of 6.8, which doesn't count, since the crystal absorbs at or near those wavelengths.", "Sunlight (AM1.5G) offers 41.1 mA/cm² above the band gap of 1.18 eV, of which a film 500 nm thick on a mirror, with no reflection at its front, absorbs 31.5 by direct transitions. With only the radiative loss of a perfect absorber with that gap, a film's efficiency would be 25.4%.", "Spin–orbit coupling, which is left out, narrows the least direct gap by 0.37 eV, and may move the onsets by as much. The absorption at 589 nm could then be much stronger. A solar cell's efficiency could be far from this one."]}, "run_times": {"this_property": ["HSE06 single point with band energies (10 atoms, 48 k-points, bands at 1 k-point): 54 s on 16 vCPUs (AMD EPYC).", "r²SCAN+rVV10 single point with independent-particle optics, 2 runs (10 atoms, 48 k-points): 43 s (1 k-point for the optics, 38 empty bands) and 10 min (79 empty bands) on 4 vCPUs (AMD EPYC).", "Together these used 57 vCPU-minutes."]}}